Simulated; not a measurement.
{"series": "Single H atoms in oxygen vacancies in amorphous Ga–Zn oxides", "what_changes": "Zn's share of the cations, and the rate of cooling where the members' names differ in it", "about": "These values are gathered from the members' own records, and the series may have further members that aren't given here. A pair of members is compared in the methods that have both. The methods disagree on it if two put it in opposite orders, each by more than any stated margin, and it's otherwise too close to tell if one is within that margin. Signs are counted likewise. A percentage is null where the mean size is within the margin. Agreement between methods doesn't show that they're right.", "quantities": [{"quantity": "the share of sites that aren't at charge +1 with the Fermi level at the conduction edge, before any hop, in %", "methods_and_checks": ["Plane-wave PAW DFT, in periodic amorphous cells of about 72 metal atoms that a learned potential quenched and r²SCAN relaxed. r²SCAN found the structures, and the hybrids are single points there. DD-PBE0 has 1/ε∞ of exact exchange, and HISS is a double range-separated hybrid. \"HSE06, relaxed\" is no single point, but has each structure converged again in HSE06. At each charge DFT relaxed starting structures about the site, and for a full shell that stayed there a learned potential proposed more. The lowest form at the site was taken, which needn't be the lowest in the cell. Where hops were searched, it then settled, step by step, into any lower minimum that it reaches with its electrons kept, either over less than 0.2 eV or, if that minimum is no hop away, by a way no higher than its lowest hop. Values are for the settled form unless they say otherwise. Only forms with the H on metal were searched, and a hydroxyl beside trapped electrons may lie lower. Further electrons count as the defect's if a metal within 4.2 Å of the H has a good share of them, so their trap may be a new bond beside it. Some starts at −1 moved metals or an O by 1 to 3 Å to make room for one, and how fast such a form arises is unknown. The learned potential followed up only the first round of those starts, and only where that gave a new or lower form. A formation energy has the Fermi level at the conduction edge, counts O from ½O₂ and H from ½H₂ at rest, and has Kumagai and Oba's correction for a charge's images. A level (q/q′) is the Fermi level at which those charges tie. Levels are counted from the same method's conduction edge in the perfect cell, with its atoms at rest, so a negative one is in the gap and a positive one in the band. A site that traps nothing in r²SCAN counts as a donor in the hybrids too, in which no search was made. From each method's conduction edge, 29 levels lay on average 0.57 eV higher in r²SCAN than in the RPA with G₀W₀'s edge, and 0.40 higher in HSE06 (19 and 14% of G₀W₀'s gap). DD-PBE0's and HISS's differed from the RPA's by 2 and 5% of it (root mean squares), though their gaps are 17% wider. In a larger sample r²SCAN's offset from the RPA was about 60% greater in Ga₂O₃ than in In-rich films, and HSE06's 35% (from seven and eight levels), so both probably understate a fall in levels with Ga. Shallow forms may ionise in a larger cell, and are commonest in films with little Ga. We found no measured thermodynamic level or formation energy of this defect in an amorphous film, so those and their trends with composition are unchecked. In crystalline ZnO, r²SCAN makes H on an O site a shallow donor, as is observed. Five of hydrogen's harmonic wavenumbers in crystalline ZnO and In₂O₃ were 5.3% from measured ones in r²SCAN (root mean square, with the stretches' anharmonicity taken out), which just misses our bar of 5%. This defect's two were 8% low and 5% high. HSE06's gap of amorphous InGaZnO₄ is 21% under measured ones, and DD-PBE0's and HISS's are 8 to 9% over."], "members": [{"member": "In:Ga:Zn = 0:1:0, cooled at 10 K/ps", "note": "Of 24 sites.", "r²SCAN": 17.0, "HSE06": 46.0, "DD-PBE0": 92.0, "HISS": 88.0}, {"member": "In:Ga:Zn = 0:5:1, cooled at 10 K/ps", "note": "Of 24 sites.", "HSE06": 46.0, "DD-PBE0": 96.0, "HISS": 83.0}, {"member": "In:Ga:Zn = 0:2:1, cooled at 10 K/ps", "note": "Of 24 sites.", "r²SCAN": 0.0, "DD-PBE0": 92.0, "HISS": 67.0}, {"member": "In:Ga:Zn = 0:1:1, cooled at 10 K/ps", "note": "Of 24 sites.", "r²SCAN": 4.0, "HSE06": 25.0, "DD-PBE0": 92.0, "HISS": 79.0}, {"member": "In:Ga:Zn = 0:1:2, cooled at 30 K/ps", "note": "Of 21 sites.", "r²SCAN": 0.0, "HSE06": 0.0, "DD-PBE0": 81.0, "HISS": 57.0}, {"member": "In:Ga:Zn = 0:1:5, cooled at 30 K/ps", "note": "Of 21 sites.", "r²SCAN": 0.0, "HSE06": 5.0, "DD-PBE0": 29.0, "HISS": 5.0}]}, {"quantity": "the mean over sites of the level (+1/−1) from the conduction edge, in eV", "methods_and_checks": ["Plane-wave PAW DFT, in periodic amorphous cells of about 72 metal atoms that a learned potential quenched and r²SCAN relaxed. r²SCAN found the structures, and the hybrids are single points there. DD-PBE0 has 1/ε∞ of exact exchange, and HISS is a double range-separated hybrid. \"HSE06, relaxed\" is no single point, but has each structure converged again in HSE06. At each charge DFT relaxed starting structures about the site, and for a full shell that stayed there a learned potential proposed more. The lowest form at the site was taken, which needn't be the lowest in the cell. Where hops were searched, it then settled, step by step, into any lower minimum that it reaches with its electrons kept, either over less than 0.2 eV or, if that minimum is no hop away, by a way no higher than its lowest hop. Values are for the settled form unless they say otherwise. Only forms with the H on metal were searched, and a hydroxyl beside trapped electrons may lie lower. Further electrons count as the defect's if a metal within 4.2 Å of the H has a good share of them, so their trap may be a new bond beside it. Some starts at −1 moved metals or an O by 1 to 3 Å to make room for one, and how fast such a form arises is unknown. The learned potential followed up only the first round of those starts, and only where that gave a new or lower form. A formation energy has the Fermi level at the conduction edge, counts O from ½O₂ and H from ½H₂ at rest, and has Kumagai and Oba's correction for a charge's images. A level (q/q′) is the Fermi level at which those charges tie. Levels are counted from the same method's conduction edge in the perfect cell, with its atoms at rest, so a negative one is in the gap and a positive one in the band. A site that has no such form, as one that traps nothing, has no value. Two sites of a cell that give the same values, as where they lead to one form, count once. The methods share their sites, so they can agree on a difference that is only the sites' scatter, and the margin is only about one standard error of a difference. From each method's conduction edge, 29 levels lay on average 0.57 eV higher in r²SCAN than in the RPA with G₀W₀'s edge, and 0.40 higher in HSE06 (19 and 14% of G₀W₀'s gap). DD-PBE0's and HISS's differed from the RPA's by 2 and 5% of it (root mean squares), though their gaps are 17% wider. In a larger sample r²SCAN's offset from the RPA was about 60% greater in Ga₂O₃ than in In-rich films, and HSE06's 35% (from seven and eight levels), so both probably understate a fall in levels with Ga. Shallow forms may ionise in a larger cell, and are commonest in films with little Ga. We found no measured thermodynamic level or formation energy of this defect in an amorphous film, so those and their trends with composition are unchecked. In crystalline ZnO, r²SCAN makes H on an O site a shallow donor, as is observed. Five of hydrogen's harmonic wavenumbers in crystalline ZnO and In₂O₃ were 5.3% from measured ones in r²SCAN (root mean square, with the stretches' anharmonicity taken out), which just misses our bar of 5%. This defect's two were 8% low and 5% high. HSE06's gap of amorphous InGaZnO₄ is 21% under measured ones, and DD-PBE0's and HISS's are 8 to 9% over."], "members": [{"member": "In:Ga:Zn = 0:1:0, cooled at 10 K/ps", "note": "Over 24 of 24 sites, with a standard error of about 0.06.", "r²SCAN": 0.25, "HSE06": 0.0, "DD-PBE0": -0.53, "HISS": -0.37, "HSE06, relaxed": -0.03}, {"member": "In:Ga:Zn = 0:5:1, cooled at 10 K/ps", "note": "Over 24 of 24 sites, with a standard error of about 0.05. At 1 of the film's sites the form at charge −1 lies over 1 eV above another trap that its search found, and such sites raise the mean.", "r²SCAN": 0.28, "HSE06": 0.04, "DD-PBE0": -0.48, "HISS": -0.27, "HSE06, relaxed": 0.01}, {"member": "In:Ga:Zn = 0:2:1, cooled at 10 K/ps", "note": "Over 24 of 24 sites, with a standard error of about 0.04. At 1 of the film's sites the form at charge −1 lies over 1 eV above another trap that its search found, and such sites raise the mean.", "r²SCAN": 0.41, "HSE06": 0.16, "DD-PBE0": -0.36, "HISS": -0.13, "HSE06, relaxed": 0.14}, {"member": "In:Ga:Zn = 0:1:1, cooled at 10 K/ps", "note": "Over 23 of 24 sites, with a standard error of about 0.04. At 1 of those 23 sites it rests on a form that is shallow in r²SCAN, with a filled level over the conduction edge or within 0.3 eV of it, and half or more of such forms ionised in a larger cell.", "r²SCAN": 0.36, "HSE06": 0.1, "DD-PBE0": -0.4, "HISS": -0.21, "HSE06, relaxed": 0.08}, {"member": "In:Ga:Zn = 0:1:2, cooled at 30 K/ps", "note": "Over 21 of 21 sites, with a standard error of about 0.04. At 4 of those 21 sites it rests on a form that is shallow in r²SCAN, with a filled level over the conduction edge or within 0.3 eV of it, and half or more of such forms ionised in a larger cell.", "r²SCAN": 0.52, "HSE06": 0.27, "DD-PBE0": -0.2, "HISS": 0.0, "HSE06, relaxed": 0.26}, {"member": "In:Ga:Zn = 0:1:5, cooled at 30 K/ps", "note": "Over 20 of 21 sites, with a standard error of about 0.05. At 8 of those 20 sites it rests on a form that is shallow in r²SCAN, with a filled level over the conduction edge or within 0.3 eV of it, and half or more of such forms ionised in a larger cell.", "r²SCAN": 0.76, "HSE06": 0.52, "DD-PBE0": 0.09, "HISS": 0.27, "HSE06, relaxed": 0.5}], "agreement": {"margin": 0.09, "all methods": {"on_each_member's_sign": {"agree": 0, "disagree": 5, "too_close_to_tell": 1}, "on_each_pair's_order": {"agree": 12, "disagree": 0, "too_close_to_tell": 3}}, "HSE06 against r²SCAN": {"on_each_member's_sign": {"agree": 4, "disagree": 0, "too_close_to_tell": 2}, "on_each_pair's_order": {"agree": 12, "disagree": 0, "too_close_to_tell": 3}, "mean_difference": -0.248, "mean_absolute_difference_as_percent_of_the_mean_size": 57.8, "mean_absolute_difference_in_changes_between_members_as_percent_of_their_mean_size": 3.9}, "DD-PBE0 against r²SCAN": {"on_each_member's_sign": {"agree": 0, "disagree": 5, "too_close_to_tell": 1}, "on_each_pair's_order": {"agree": 12, "disagree": 0, "too_close_to_tell": 3}, "mean_difference": -0.743, "mean_absolute_difference_as_percent_of_the_mean_size": 172.9, "mean_absolute_difference_in_changes_between_members_as_percent_of_their_mean_size": 21.1}, "HISS against r²SCAN": {"on_each_member's_sign": {"agree": 1, "disagree": 4, "too_close_to_tell": 1}, "on_each_pair's_order": {"agree": 12, "disagree": 0, "too_close_to_tell": 3}, "mean_difference": -0.548, "mean_absolute_difference_as_percent_of_the_mean_size": 127.5, "mean_absolute_difference_in_changes_between_members_as_percent_of_their_mean_size": 24.4}, "HSE06, relaxed against r²SCAN": {"on_each_member's_sign": {"agree": 3, "disagree": 0, "too_close_to_tell": 3}, "on_each_pair's_order": {"agree": 12, "disagree": 0, "too_close_to_tell": 3}, "mean_difference": -0.27, "mean_absolute_difference_as_percent_of_the_mean_size": 62.8, "mean_absolute_difference_in_changes_between_members_as_percent_of_their_mean_size": 4.8}}}, {"quantity": "the mean over sites of the level (+1/−1) from the conduction edge once each charge has made the most downhill of its lowest few hops, if any, in eV", "methods_and_checks": ["Plane-wave PAW DFT, in periodic amorphous cells of about 72 metal atoms that a learned potential quenched and r²SCAN relaxed. r²SCAN found the structures, and the hybrids are single points there. DD-PBE0 has 1/ε∞ of exact exchange, and HISS is a double range-separated hybrid. \"HSE06, relaxed\" is no single point, but has each structure converged again in HSE06. At each charge DFT relaxed starting structures about the site, and for a full shell that stayed there a learned potential proposed more. The lowest form at the site was taken, which needn't be the lowest in the cell. Where hops were searched, it then settled, step by step, into any lower minimum that it reaches with its electrons kept, either over less than 0.2 eV or, if that minimum is no hop away, by a way no higher than its lowest hop. Values are for the settled form unless they say otherwise. Only forms with the H on metal were searched, and a hydroxyl beside trapped electrons may lie lower. Further electrons count as the defect's if a metal within 4.2 Å of the H has a good share of them, so their trap may be a new bond beside it. Some starts at −1 moved metals or an O by 1 to 3 Å to make room for one, and how fast such a form arises is unknown. The learned potential followed up only the first round of those starts, and only where that gave a new or lower form. A formation energy has the Fermi level at the conduction edge, counts O from ½O₂ and H from ½H₂ at rest, and has Kumagai and Oba's correction for a charge's images. A level (q/q′) is the Fermi level at which those charges tie. Levels are counted from the same method's conduction edge in the perfect cell, with its atoms at rest, so a negative one is in the gap and a positive one in the band. A site that has no such form, as one that traps nothing, has no value. Two sites of a cell that give the same values, as where they lead to one form, count once. The methods share their sites, so they can agree on a difference that is only the sites' scatter, and the margin is only about one standard error of a difference. From each method's conduction edge, 29 levels lay on average 0.57 eV higher in r²SCAN than in the RPA with G₀W₀'s edge, and 0.40 higher in HSE06 (19 and 14% of G₀W₀'s gap). DD-PBE0's and HISS's differed from the RPA's by 2 and 5% of it (root mean squares), though their gaps are 17% wider. In a larger sample r²SCAN's offset from the RPA was about 60% greater in Ga₂O₃ than in In-rich films, and HSE06's 35% (from seven and eight levels), so both probably understate a fall in levels with Ga. Shallow forms may ionise in a larger cell, and are commonest in films with little Ga. We found no measured thermodynamic level or formation energy of this defect in an amorphous film, so those and their trends with composition are unchecked. In crystalline ZnO, r²SCAN makes H on an O site a shallow donor, as is observed. Five of hydrogen's harmonic wavenumbers in crystalline ZnO and In₂O₃ were 5.3% from measured ones in r²SCAN (root mean square, with the stretches' anharmonicity taken out), which just misses our bar of 5%. This defect's two were 8% low and 5% high. HSE06's gap of amorphous InGaZnO₄ is 21% under measured ones, and DD-PBE0's and HISS's are 8 to 9% over."], "members": [{"member": "In:Ga:Zn = 0:1:0, cooled at 10 K/ps", "note": "Over 24 of 24 sites, with a standard error of about 0.06.", "r²SCAN": 0.3, "HSE06": 0.06, "DD-PBE0": -0.47, "HISS": -0.31, "HSE06, relaxed": 0.03}, {"member": "In:Ga:Zn = 0:5:1, cooled at 10 K/ps", "note": "Over 24 of 24 sites, with a standard error of about 0.05. At 1 of the film's sites the form at charge −1 lies over 1 eV above another trap that its search found, and such sites raise the mean.", "r²SCAN": 0.36, "HSE06": 0.13, "DD-PBE0": -0.39, "HISS": -0.2, "HSE06, relaxed": 0.11}, {"member": "In:Ga:Zn = 0:2:1, cooled at 10 K/ps", "note": "Over 24 of 24 sites, with a standard error of about 0.04. At 1 of the film's sites the form at charge −1 lies over 1 eV above another trap that its search found, and such sites raise the mean.", "r²SCAN": 0.45, "HSE06": 0.21, "DD-PBE0": -0.32, "HISS": -0.1, "HSE06, relaxed": 0.18}, {"member": "In:Ga:Zn = 0:1:1, cooled at 10 K/ps", "note": "Over 23 of 24 sites, with a standard error of about 0.05. At 1 of those 23 sites it rests on a form that is shallow in r²SCAN, with a filled level over the conduction edge or within 0.3 eV of it, and half or more of such forms ionised in a larger cell.", "r²SCAN": 0.4, "HSE06": 0.15, "DD-PBE0": -0.36, "HISS": -0.19, "HSE06, relaxed": 0.13}, {"member": "In:Ga:Zn = 0:1:2, cooled at 30 K/ps", "note": "Over 20 of 21 sites, with a standard error of about 0.05. At 4 of those 20 sites it rests on a form that is shallow in r²SCAN, with a filled level over the conduction edge or within 0.3 eV of it, and half or more of such forms ionised in a larger cell.", "r²SCAN": 0.6, "HSE06": 0.36, "DD-PBE0": -0.12, "HISS": 0.07, "HSE06, relaxed": 0.35}, {"member": "In:Ga:Zn = 0:1:5, cooled at 30 K/ps", "note": "Over 20 of 21 sites, with a standard error of about 0.04. At 8 of those 20 sites it rests on a form that is shallow in r²SCAN, with a filled level over the conduction edge or within 0.3 eV of it, and half or more of such forms ionised in a larger cell.", "r²SCAN": 0.82, "HSE06": 0.59, "DD-PBE0": 0.15, "HISS": 0.3, "HSE06, relaxed": 0.57}], "agreement": {"margin": 0.08, "all methods": {"on_each_member's_sign": {"agree": 1, "disagree": 5}, "on_each_pair's_order": {"agree": 11, "disagree": 0, "too_close_to_tell": 4}}, "HSE06 against r²SCAN": {"on_each_member's_sign": {"agree": 5, "disagree": 0, "too_close_to_tell": 1}, "on_each_pair's_order": {"agree": 11, "disagree": 0, "too_close_to_tell": 4}, "mean_difference": -0.238, "mean_absolute_difference_as_percent_of_the_mean_size": 48.8, "mean_absolute_difference_in_changes_between_members_as_percent_of_their_mean_size": 3.9}, "DD-PBE0 against r²SCAN": {"on_each_member's_sign": {"agree": 1, "disagree": 5}, "on_each_pair's_order": {"agree": 11, "disagree": 0, "too_close_to_tell": 4}, "mean_difference": -0.74, "mean_absolute_difference_as_percent_of_the_mean_size": 151.5, "mean_absolute_difference_in_changes_between_members_as_percent_of_their_mean_size": 19.6}, "HISS against r²SCAN": {"on_each_member's_sign": {"agree": 1, "disagree": 4, "too_close_to_tell": 1}, "on_each_pair's_order": {"agree": 12, "disagree": 0, "too_close_to_tell": 3}, "mean_difference": -0.56, "mean_absolute_difference_as_percent_of_the_mean_size": 114.7, "mean_absolute_difference_in_changes_between_members_as_percent_of_their_mean_size": 19.0}, "HSE06, relaxed against r²SCAN": {"on_each_member's_sign": {"agree": 5, "disagree": 0, "too_close_to_tell": 1}, "on_each_pair's_order": {"agree": 11, "disagree": 0, "too_close_to_tell": 4}, "mean_difference": -0.26, "mean_absolute_difference_as_percent_of_the_mean_size": 53.2, "mean_absolute_difference_in_changes_between_members_as_percent_of_their_mean_size": 5.3}}}, {"quantity": "the mean over sites of the formation energy at charge +1, in eV", "methods_and_checks": ["Plane-wave PAW DFT, in periodic amorphous cells of about 72 metal atoms that a learned potential quenched and r²SCAN relaxed. r²SCAN found the structures, and the hybrids are single points there. DD-PBE0 has 1/ε∞ of exact exchange, and HISS is a double range-separated hybrid. \"HSE06, relaxed\" is no single point, but has each structure converged again in HSE06. At each charge DFT relaxed starting structures about the site, and for a full shell that stayed there a learned potential proposed more. The lowest form at the site was taken, which needn't be the lowest in the cell. Where hops were searched, it then settled, step by step, into any lower minimum that it reaches with its electrons kept, either over less than 0.2 eV or, if that minimum is no hop away, by a way no higher than its lowest hop. Values are for the settled form unless they say otherwise. Only forms with the H on metal were searched, and a hydroxyl beside trapped electrons may lie lower. Further electrons count as the defect's if a metal within 4.2 Å of the H has a good share of them, so their trap may be a new bond beside it. Some starts at −1 moved metals or an O by 1 to 3 Å to make room for one, and how fast such a form arises is unknown. The learned potential followed up only the first round of those starts, and only where that gave a new or lower form. A formation energy has the Fermi level at the conduction edge, counts O from ½O₂ and H from ½H₂ at rest, and has Kumagai and Oba's correction for a charge's images. A level (q/q′) is the Fermi level at which those charges tie. Levels are counted from the same method's conduction edge in the perfect cell, with its atoms at rest, so a negative one is in the gap and a positive one in the band. A site that has no such form, as one that traps nothing, has no value. Two sites of a cell that give the same values, as where they lead to one form, count once. The methods share their sites, so they can agree on a difference that is only the sites' scatter, and the margin is only about one standard error of a difference. From each method's conduction edge, 29 levels lay on average 0.57 eV higher in r²SCAN than in the RPA with G₀W₀'s edge, and 0.40 higher in HSE06 (19 and 14% of G₀W₀'s gap). DD-PBE0's and HISS's differed from the RPA's by 2 and 5% of it (root mean squares), though their gaps are 17% wider. In a larger sample r²SCAN's offset from the RPA was about 60% greater in Ga₂O₃ than in In-rich films, and HSE06's 35% (from seven and eight levels), so both probably understate a fall in levels with Ga. Shallow forms may ionise in a larger cell, and are commonest in films with little Ga. We found no measured thermodynamic level or formation energy of this defect in an amorphous film, so those and their trends with composition are unchecked. In crystalline ZnO, r²SCAN makes H on an O site a shallow donor, as is observed. Five of hydrogen's harmonic wavenumbers in crystalline ZnO and In₂O₃ were 5.3% from measured ones in r²SCAN (root mean square, with the stretches' anharmonicity taken out), which just misses our bar of 5%. This defect's two were 8% low and 5% high. HSE06's gap of amorphous InGaZnO₄ is 21% under measured ones, and DD-PBE0's and HISS's are 8 to 9% over."], "members": [{"member": "In:Ga:Zn = 0:1:0, cooled at 10 K/ps", "note": "Over 24 of 24 sites, with a standard error of about 0.08.", "r²SCAN": 4.13, "HSE06": 4.25, "DD-PBE0": 4.85, "HISS": 4.92, "HSE06, relaxed": 4.28}, {"member": "In:Ga:Zn = 0:5:1, cooled at 10 K/ps", "note": "Over 24 of 24 sites, with a standard error of about 0.08.", "r²SCAN": 4.0, "HSE06": 4.13, "DD-PBE0": 4.72, "HISS": 4.74, "HSE06, relaxed": 4.15}, {"member": "In:Ga:Zn = 0:2:1, cooled at 10 K/ps", "note": "Over 24 of 24 sites, with a standard error of about 0.09.", "r²SCAN": 3.77, "HSE06": 3.91, "DD-PBE0": 4.52, "HISS": 4.53, "HSE06, relaxed": 3.93}, {"member": "In:Ga:Zn = 0:1:1, cooled at 10 K/ps", "note": "Over 24 of 24 sites, with a standard error of about 0.08.", "r²SCAN": 3.76, "HSE06": 3.92, "DD-PBE0": 4.5, "HISS": 4.56, "HSE06, relaxed": 3.93}, {"member": "In:Ga:Zn = 0:1:2, cooled at 30 K/ps", "note": "Over 21 of 21 sites, with a standard error of about 0.08.", "r²SCAN": 3.39, "HSE06": 3.53, "DD-PBE0": 4.07, "HISS": 4.1, "HSE06, relaxed": 3.54}, {"member": "In:Ga:Zn = 0:1:5, cooled at 30 K/ps", "note": "Over 21 of 21 sites, with a standard error of about 0.10.", "r²SCAN": 3.03, "HSE06": 3.17, "DD-PBE0": 3.64, "HISS": 3.72, "HSE06, relaxed": 3.18}], "agreement": {"margin": 0.14, "all methods": {"on_each_member's_sign": {"agree": 6, "disagree": 0}, "on_each_pair's_order": {"agree": 13, "disagree": 0, "too_close_to_tell": 2}}, "HSE06 against r²SCAN": {"on_each_member's_sign": {"agree": 6, "disagree": 0}, "on_each_pair's_order": {"agree": 13, "disagree": 0, "too_close_to_tell": 2}, "mean_difference": 0.138, "mean_absolute_difference_as_percent_of_the_mean_size": 3.8, "mean_absolute_difference_in_changes_between_members_as_percent_of_their_mean_size": 3.1}, "DD-PBE0 against r²SCAN": {"on_each_member's_sign": {"agree": 6, "disagree": 0}, "on_each_pair's_order": {"agree": 13, "disagree": 0, "too_close_to_tell": 2}, "mean_difference": 0.703, "mean_absolute_difference_as_percent_of_the_mean_size": 19.1, "mean_absolute_difference_in_changes_between_members_as_percent_of_their_mean_size": 12.0}, "HISS against r²SCAN": {"on_each_member's_sign": {"agree": 6, "disagree": 0}, "on_each_pair's_order": {"agree": 13, "disagree": 0, "too_close_to_tell": 2}, "mean_difference": 0.748, "mean_absolute_difference_as_percent_of_the_mean_size": 20.3, "mean_absolute_difference_in_changes_between_members_as_percent_of_their_mean_size": 11.0}, "HSE06, relaxed against r²SCAN": {"on_each_member's_sign": {"agree": 6, "disagree": 0}, "on_each_pair's_order": {"agree": 13, "disagree": 0, "too_close_to_tell": 2}, "mean_difference": 0.155, "mean_absolute_difference_as_percent_of_the_mean_size": 4.2, "mean_absolute_difference_in_changes_between_members_as_percent_of_their_mean_size": 1.8}}}, {"quantity": "the mean over sites of the formation energy at charge −1, in eV", "methods_and_checks": ["Plane-wave PAW DFT, in periodic amorphous cells of about 72 metal atoms that a learned potential quenched and r²SCAN relaxed. r²SCAN found the structures, and the hybrids are single points there. DD-PBE0 has 1/ε∞ of exact exchange, and HISS is a double range-separated hybrid. \"HSE06, relaxed\" is no single point, but has each structure converged again in HSE06. At each charge DFT relaxed starting structures about the site, and for a full shell that stayed there a learned potential proposed more. The lowest form at the site was taken, which needn't be the lowest in the cell. Where hops were searched, it then settled, step by step, into any lower minimum that it reaches with its electrons kept, either over less than 0.2 eV or, if that minimum is no hop away, by a way no higher than its lowest hop. Values are for the settled form unless they say otherwise. Only forms with the H on metal were searched, and a hydroxyl beside trapped electrons may lie lower. Further electrons count as the defect's if a metal within 4.2 Å of the H has a good share of them, so their trap may be a new bond beside it. Some starts at −1 moved metals or an O by 1 to 3 Å to make room for one, and how fast such a form arises is unknown. The learned potential followed up only the first round of those starts, and only where that gave a new or lower form. A formation energy has the Fermi level at the conduction edge, counts O from ½O₂ and H from ½H₂ at rest, and has Kumagai and Oba's correction for a charge's images. A level (q/q′) is the Fermi level at which those charges tie. Levels are counted from the same method's conduction edge in the perfect cell, with its atoms at rest, so a negative one is in the gap and a positive one in the band. A site that has no such form, as one that traps nothing, has no value. Two sites of a cell that give the same values, as where they lead to one form, count once. The methods share their sites, so they can agree on a difference that is only the sites' scatter, and the margin is only about one standard error of a difference. From each method's conduction edge, 29 levels lay on average 0.57 eV higher in r²SCAN than in the RPA with G₀W₀'s edge, and 0.40 higher in HSE06 (19 and 14% of G₀W₀'s gap). DD-PBE0's and HISS's differed from the RPA's by 2 and 5% of it (root mean squares), though their gaps are 17% wider. In a larger sample r²SCAN's offset from the RPA was about 60% greater in Ga₂O₃ than in In-rich films, and HSE06's 35% (from seven and eight levels), so both probably understate a fall in levels with Ga. Shallow forms may ionise in a larger cell, and are commonest in films with little Ga. We found no measured thermodynamic level or formation energy of this defect in an amorphous film, so those and their trends with composition are unchecked. In crystalline ZnO, r²SCAN makes H on an O site a shallow donor, as is observed. Five of hydrogen's harmonic wavenumbers in crystalline ZnO and In₂O₃ were 5.3% from measured ones in r²SCAN (root mean square, with the stretches' anharmonicity taken out), which just misses our bar of 5%. This defect's two were 8% low and 5% high. HSE06's gap of amorphous InGaZnO₄ is 21% under measured ones, and DD-PBE0's and HISS's are 8 to 9% over."], "members": [{"member": "In:Ga:Zn = 0:1:0, cooled at 10 K/ps", "note": "Over 24 of 24 sites, with a standard error of about 0.09.", "r²SCAN": 4.63, "HSE06": 4.24, "DD-PBE0": 3.8, "HISS": 4.19, "HSE06, relaxed": 4.21}, {"member": "In:Ga:Zn = 0:5:1, cooled at 10 K/ps", "note": "Over 24 of 24 sites, with a standard error of about 0.09. At 1 of the film's sites the form at charge −1 lies over 1 eV above another trap that its search found, and such sites raise the mean.", "r²SCAN": 4.57, "HSE06": 4.21, "DD-PBE0": 3.77, "HISS": 4.19, "HSE06, relaxed": 4.18}, {"member": "In:Ga:Zn = 0:2:1, cooled at 10 K/ps", "note": "Over 24 of 24 sites, with a standard error of about 0.07. At 1 of the film's sites the form at charge −1 lies over 1 eV above another trap that its search found, and such sites raise the mean.", "r²SCAN": 4.59, "HSE06": 4.23, "DD-PBE0": 3.79, "HISS": 4.26, "HSE06, relaxed": 4.21}, {"member": "In:Ga:Zn = 0:1:1, cooled at 10 K/ps", "note": "Over 23 of 24 sites, with a standard error of about 0.08. At 1 of those 23 sites it rests on a form that is shallow in r²SCAN, with a filled level over the conduction edge or within 0.3 eV of it, and half or more of such forms ionised in a larger cell.", "r²SCAN": 4.49, "HSE06": 4.14, "DD-PBE0": 3.72, "HISS": 4.15, "HSE06, relaxed": 4.11}, {"member": "In:Ga:Zn = 0:1:2, cooled at 30 K/ps", "note": "Over 21 of 21 sites, with a standard error of about 0.07. At 4 of those 21 sites it rests on a form that is shallow in r²SCAN, with a filled level over the conduction edge or within 0.3 eV of it, and half or more of such forms ionised in a larger cell.", "r²SCAN": 4.43, "HSE06": 4.08, "DD-PBE0": 3.67, "HISS": 4.1, "HSE06, relaxed": 4.05}, {"member": "In:Ga:Zn = 0:1:5, cooled at 30 K/ps", "note": "Over 20 of 21 sites, with a standard error of about 0.08. At 8 of those 20 sites it rests on a form that is shallow in r²SCAN, with a filled level over the conduction edge or within 0.3 eV of it, and half or more of such forms ionised in a larger cell.", "r²SCAN": 4.57, "HSE06": 4.24, "DD-PBE0": 3.87, "HISS": 4.31, "HSE06, relaxed": 4.21}], "agreement": {"margin": 0.13, "all methods": {"on_each_member's_sign": {"agree": 6, "disagree": 0}, "on_each_pair's_order": {"agree": 1, "disagree": 0, "too_close_to_tell": 14}}, "HSE06 against r²SCAN": {"on_each_member's_sign": {"agree": 6, "disagree": 0}, "on_each_pair's_order": {"agree": 3, "disagree": 0, "too_close_to_tell": 12}, "mean_difference": -0.357, "mean_absolute_difference_as_percent_of_the_mean_size": 7.8, "mean_absolute_difference_in_changes_between_members_as_percent_of_their_mean_size": null}, "DD-PBE0 against r²SCAN": {"on_each_member's_sign": {"agree": 6, "disagree": 0}, "on_each_pair's_order": {"agree": 1, "disagree": 0, "too_close_to_tell": 14}, "mean_difference": -0.777, "mean_absolute_difference_as_percent_of_the_mean_size": 17.1, "mean_absolute_difference_in_changes_between_members_as_percent_of_their_mean_size": null}, "HISS against r²SCAN": {"on_each_member's_sign": {"agree": 6, "disagree": 0}, "on_each_pair's_order": {"agree": 2, "disagree": 0, "too_close_to_tell": 13}, "mean_difference": -0.347, "mean_absolute_difference_as_percent_of_the_mean_size": 7.6, "mean_absolute_difference_in_changes_between_members_as_percent_of_their_mean_size": null}, "HSE06, relaxed against r²SCAN": {"on_each_member's_sign": {"agree": 6, "disagree": 0}, "on_each_pair's_order": {"agree": 3, "disagree": 0, "too_close_to_tell": 12}, "mean_difference": -0.385, "mean_absolute_difference_as_percent_of_the_mean_size": 8.5, "mean_absolute_difference_in_changes_between_members_as_percent_of_their_mean_size": null}}}, {"quantity": "the mean over sites of the trapped electrons' Kohn–Sham level, where it's the highest filled one, at charge −1, from the conduction edge, in eV", "methods_and_checks": ["Plane-wave PAW DFT, in periodic amorphous cells of about 72 metal atoms that a learned potential quenched and r²SCAN relaxed. r²SCAN found the structures, and the hybrids are single points there. DD-PBE0 has 1/ε∞ of exact exchange, and HISS is a double range-separated hybrid. \"HSE06, relaxed\" is no single point, but has each structure converged again in HSE06. At each charge DFT relaxed starting structures about the site, and for a full shell that stayed there a learned potential proposed more. The lowest form at the site was taken, which needn't be the lowest in the cell. Where hops were searched, it then settled, step by step, into any lower minimum that it reaches with its electrons kept, either over less than 0.2 eV or, if that minimum is no hop away, by a way no higher than its lowest hop. Values are for the settled form unless they say otherwise. Only forms with the H on metal were searched, and a hydroxyl beside trapped electrons may lie lower. Further electrons count as the defect's if a metal within 4.2 Å of the H has a good share of them, so their trap may be a new bond beside it. Some starts at −1 moved metals or an O by 1 to 3 Å to make room for one, and how fast such a form arises is unknown. The learned potential followed up only the first round of those starts, and only where that gave a new or lower form. A formation energy has the Fermi level at the conduction edge, counts O from ½O₂ and H from ½H₂ at rest, and has Kumagai and Oba's correction for a charge's images. A level (q/q′) is the Fermi level at which those charges tie. Levels are counted from the same method's conduction edge in the perfect cell, with its atoms at rest, so a negative one is in the gap and a positive one in the band. A site that has no such form, as one that traps nothing, has no value. Two sites of a cell that give the same values, as where they lead to one form, count once. The methods share their sites, so they can agree on a difference that is only the sites' scatter, and the margin is only about one standard error of a difference. From each method's conduction edge, 29 levels lay on average 0.57 eV higher in r²SCAN than in the RPA with G₀W₀'s edge, and 0.40 higher in HSE06 (19 and 14% of G₀W₀'s gap). DD-PBE0's and HISS's differed from the RPA's by 2 and 5% of it (root mean squares), though their gaps are 17% wider. In a larger sample r²SCAN's offset from the RPA was about 60% greater in Ga₂O₃ than in In-rich films, and HSE06's 35% (from seven and eight levels), so both probably understate a fall in levels with Ga. Shallow forms may ionise in a larger cell, and are commonest in films with little Ga. We found no measured thermodynamic level or formation energy of this defect in an amorphous film, so those and their trends with composition are unchecked. In crystalline ZnO, r²SCAN makes H on an O site a shallow donor, as is observed. Five of hydrogen's harmonic wavenumbers in crystalline ZnO and In₂O₃ were 5.3% from measured ones in r²SCAN (root mean square, with the stretches' anharmonicity taken out), which just misses our bar of 5%. This defect's two were 8% low and 5% high. HSE06's gap of amorphous InGaZnO₄ is 21% under measured ones, and DD-PBE0's and HISS's are 8 to 9% over."], "members": [{"member": "In:Ga:Zn = 0:1:0, cooled at 10 K/ps", "note": "Over 23 of 24 sites, with a standard error of about 0.10. It leaves out any site whose level is buried in the valence band in one of these methods, and so may be too shallow.", "r²SCAN": -1.31, "HSE06": -2.07, "DD-PBE0": -3.22, "HISS": -2.77, "HSE06, relaxed": -2.09}, {"member": "In:Ga:Zn = 0:5:1, cooled at 10 K/ps", "note": "Over 23 of 24 sites, with a standard error of about 0.06. It leaves out any site whose level is buried in the valence band in one of these methods, and so may be too shallow.", "r²SCAN": -1.17, "HSE06": -1.94, "DD-PBE0": -3.11, "HISS": -2.63, "HSE06, relaxed": -1.94}, {"member": "In:Ga:Zn = 0:2:1, cooled at 10 K/ps", "note": "Over 24 of 24 sites, with a standard error of about 0.07. It leaves out any site whose level is buried in the valence band in one of these methods, and so may be too shallow.", "r²SCAN": -1.06, "HSE06": -1.83, "DD-PBE0": -3.02, "HISS": -2.47, "HSE06, relaxed": -1.83}, {"member": "In:Ga:Zn = 0:1:1, cooled at 10 K/ps", "note": "Over 23 of 24 sites, with a standard error of about 0.07. It leaves out any site whose level is buried in the valence band in one of these methods, and so may be too shallow. At 1 of those 23 sites it rests on a form that is shallow in r²SCAN, with a filled level over the conduction edge or within 0.3 eV of it, and half or more of such forms ionised in a larger cell.", "r²SCAN": -0.91, "HSE06": -1.69, "DD-PBE0": -2.81, "HISS": -2.32, "HSE06, relaxed": -1.68}, {"member": "In:Ga:Zn = 0:1:2, cooled at 30 K/ps", "note": "Over 21 of 21 sites, with a standard error of about 0.08. It leaves out any site whose level is buried in the valence band in one of these methods, and so may be too shallow. At 4 of those 21 sites it rests on a form that is shallow in r²SCAN, with a filled level over the conduction edge or within 0.3 eV of it, and half or more of such forms ionised in a larger cell.", "r²SCAN": -0.64, "HSE06": -1.37, "DD-PBE0": -2.44, "HISS": -1.94, "HSE06, relaxed": -1.37}, {"member": "In:Ga:Zn = 0:1:5, cooled at 30 K/ps", "note": "Over 20 of 21 sites, with a standard error of about 0.10. It leaves out any site whose level is buried in the valence band in one of these methods, and so may be too shallow. At 8 of those 20 sites it rests on a form that is shallow in r²SCAN, with a filled level over the conduction edge or within 0.3 eV of it, and half or more of such forms ionised in a larger cell.", "r²SCAN": -0.37, "HSE06": -1.08, "DD-PBE0": -2.04, "HISS": -1.62, "HSE06, relaxed": -1.09}], "agreement": {"margin": 0.15, "all methods": {"on_each_member's_sign": {"agree": 6, "disagree": 0}, "on_each_pair's_order": {"agree": 12, "disagree": 0, "too_close_to_tell": 3}}, "HSE06 against r²SCAN": {"on_each_member's_sign": {"agree": 6, "disagree": 0}, "on_each_pair's_order": {"agree": 12, "disagree": 0, "too_close_to_tell": 3}, "mean_difference": -0.753, "mean_absolute_difference_as_percent_of_the_mean_size": 82.8, "mean_absolute_difference_in_changes_between_members_as_percent_of_their_mean_size": 7.5}, "DD-PBE0 against r²SCAN": {"on_each_member's_sign": {"agree": 6, "disagree": 0}, "on_each_pair's_order": {"agree": 12, "disagree": 0, "too_close_to_tell": 3}, "mean_difference": -1.86, "mean_absolute_difference_as_percent_of_the_mean_size": 204.8, "mean_absolute_difference_in_changes_between_members_as_percent_of_their_mean_size": 29.2}, "HISS against r²SCAN": {"on_each_member's_sign": {"agree": 6, "disagree": 0}, "on_each_pair's_order": {"agree": 12, "disagree": 0, "too_close_to_tell": 3}, "mean_difference": -1.38, "mean_absolute_difference_as_percent_of_the_mean_size": 151.8, "mean_absolute_difference_in_changes_between_members_as_percent_of_their_mean_size": 23.8}, "HSE06, relaxed against r²SCAN": {"on_each_member's_sign": {"agree": 6, "disagree": 0}, "on_each_pair's_order": {"agree": 12, "disagree": 0, "too_close_to_tell": 3}, "mean_difference": -0.757, "mean_absolute_difference_as_percent_of_the_mean_size": 83.2, "mean_absolute_difference_in_changes_between_members_as_percent_of_their_mean_size": 6.5}}}, {"quantity": "the mean over sites of the energy of filling the same site's vacancy from H₂, from charge 0 to +1, for each H and with electrons at the conduction edge, in eV", "methods_and_checks": ["Plane-wave PAW DFT, in periodic amorphous cells of about 72 metal atoms that a learned potential quenched and r²SCAN relaxed. r²SCAN found the structures, and the hybrids are single points there. DD-PBE0 has 1/ε∞ of exact exchange, and HISS is a double range-separated hybrid. \"HSE06, relaxed\" is no single point, but has each structure converged again in HSE06. At each charge DFT relaxed starting structures about the site, and for a full shell that stayed there a learned potential proposed more. The lowest form at the site was taken, which needn't be the lowest in the cell. Where hops were searched, it then settled, step by step, into any lower minimum that it reaches with its electrons kept, either over less than 0.2 eV or, if that minimum is no hop away, by a way no higher than its lowest hop. Values are for the settled form unless they say otherwise. Only forms with the H on metal were searched, and a hydroxyl beside trapped electrons may lie lower. Further electrons count as the defect's if a metal within 4.2 Å of the H has a good share of them, so their trap may be a new bond beside it. Some starts at −1 moved metals or an O by 1 to 3 Å to make room for one, and how fast such a form arises is unknown. The learned potential followed up only the first round of those starts, and only where that gave a new or lower form. A formation energy has the Fermi level at the conduction edge, counts O from ½O₂ and H from ½H₂ at rest, and has Kumagai and Oba's correction for a charge's images. A level (q/q′) is the Fermi level at which those charges tie. Levels are counted from the same method's conduction edge in the perfect cell, with its atoms at rest, so a negative one is in the gap and a positive one in the band. A site that has no such form, as one that traps nothing, has no value. Two sites of a cell that give the same values, as where they lead to one form, count once. The methods share their sites, so they can agree on a difference that is only the sites' scatter, and the margin is only about one standard error of a difference. From each method's conduction edge, 29 levels lay on average 0.57 eV higher in r²SCAN than in the RPA with G₀W₀'s edge, and 0.40 higher in HSE06 (19 and 14% of G₀W₀'s gap). DD-PBE0's and HISS's differed from the RPA's by 2 and 5% of it (root mean squares), though their gaps are 17% wider. In a larger sample r²SCAN's offset from the RPA was about 60% greater in Ga₂O₃ than in In-rich films, and HSE06's 35% (from seven and eight levels), so both probably understate a fall in levels with Ga. Shallow forms may ionise in a larger cell, and are commonest in films with little Ga. We found no measured thermodynamic level or formation energy of this defect in an amorphous film, so those and their trends with composition are unchecked. In crystalline ZnO, r²SCAN makes H on an O site a shallow donor, as is observed. Five of hydrogen's harmonic wavenumbers in crystalline ZnO and In₂O₃ were 5.3% from measured ones in r²SCAN (root mean square, with the stretches' anharmonicity taken out), which just misses our bar of 5%. This defect's two were 8% low and 5% high. HSE06's gap of amorphous InGaZnO₄ is 21% under measured ones, and DD-PBE0's and HISS's are 8 to 9% over."], "members": [{"member": "In:Ga:Zn = 0:1:0, cooled at 10 K/ps", "note": "Over 21 of 24 sites, with a standard error of about 0.08.", "r²SCAN": -0.06, "HSE06": 0.25, "DD-PBE0": 0.74, "HISS": 0.55, "HSE06, relaxed": 0.28}, {"member": "In:Ga:Zn = 0:5:1, cooled at 10 K/ps", "note": "Over 21 of 24 sites, with a standard error of about 0.10.", "r²SCAN": 0.16, "HSE06": 0.46, "DD-PBE0": 0.94, "HISS": 0.7, "HSE06, relaxed": 0.48}, {"member": "In:Ga:Zn = 0:2:1, cooled at 10 K/ps", "note": "Over 21 of 24 sites, with a standard error of about 0.08.", "r²SCAN": -0.16, "HSE06": 0.14, "DD-PBE0": 0.62, "HISS": 0.36, "HSE06, relaxed": 0.17}, {"member": "In:Ga:Zn = 0:1:1, cooled at 10 K/ps", "note": "Over 22 of 24 sites, with a standard error of about 0.06.", "r²SCAN": -0.16, "HSE06": 0.15, "DD-PBE0": 0.61, "HISS": 0.36, "HSE06, relaxed": 0.17}, {"member": "In:Ga:Zn = 0:1:2, cooled at 30 K/ps", "note": "Over 18 of 21 sites, with a standard error of about 0.06.", "r²SCAN": -0.36, "HSE06": -0.06, "DD-PBE0": 0.38, "HISS": 0.13, "HSE06, relaxed": -0.05}, {"member": "In:Ga:Zn = 0:1:5, cooled at 30 K/ps", "note": "Over 20 of 21 sites, with a standard error of about 0.06.", "r²SCAN": -0.53, "HSE06": -0.25, "DD-PBE0": 0.15, "HISS": -0.1, "HSE06, relaxed": -0.23}], "agreement": {"margin": 0.14, "all methods": {"on_each_member's_sign": {"agree": 1, "disagree": 4, "too_close_to_tell": 1}, "on_each_pair's_order": {"agree": 12, "disagree": 0, "too_close_to_tell": 3}}, "HSE06 against r²SCAN": {"on_each_member's_sign": {"agree": 2, "disagree": 1, "too_close_to_tell": 3}, "on_each_pair's_order": {"agree": 12, "disagree": 0, "too_close_to_tell": 3}, "mean_difference": 0.3, "mean_absolute_difference_as_percent_of_the_mean_size": 125.9, "mean_absolute_difference_in_changes_between_members_as_percent_of_their_mean_size": 4.1}, "DD-PBE0 against r²SCAN": {"on_each_member's_sign": {"agree": 1, "disagree": 4, "too_close_to_tell": 1}, "on_each_pair's_order": {"agree": 12, "disagree": 0, "too_close_to_tell": 3}, "mean_difference": 0.758, "mean_absolute_difference_as_percent_of_the_mean_size": 318.2, "mean_absolute_difference_in_changes_between_members_as_percent_of_their_mean_size": 16.8}, "HISS against r²SCAN": {"on_each_member's_sign": {"agree": 1, "disagree": 2, "too_close_to_tell": 3}, "on_each_pair's_order": {"agree": 12, "disagree": 0, "too_close_to_tell": 3}, "mean_difference": 0.518, "mean_absolute_difference_as_percent_of_the_mean_size": 217.5, "mean_absolute_difference_in_changes_between_members_as_percent_of_their_mean_size": 24.1}, "HSE06, relaxed against r²SCAN": {"on_each_member's_sign": {"agree": 2, "disagree": 2, "too_close_to_tell": 2}, "on_each_pair's_order": {"agree": 12, "disagree": 0, "too_close_to_tell": 3}, "mean_difference": 0.322, "mean_absolute_difference_as_percent_of_the_mean_size": 135.0, "mean_absolute_difference_in_changes_between_members_as_percent_of_their_mean_size": 6.2}}}, {"quantity": "the mean over sites of the energy of filling the same site's vacancy from H₂, from charge +2 to +1, for each H and with electrons at the conduction edge, in eV", "methods_and_checks": ["Plane-wave PAW DFT, in periodic amorphous cells of about 72 metal atoms that a learned potential quenched and r²SCAN relaxed. r²SCAN found the structures, and the hybrids are single points there. DD-PBE0 has 1/ε∞ of exact exchange, and HISS is a double range-separated hybrid. \"HSE06, relaxed\" is no single point, but has each structure converged again in HSE06. At each charge DFT relaxed starting structures about the site, and for a full shell that stayed there a learned potential proposed more. The lowest form at the site was taken, which needn't be the lowest in the cell. Where hops were searched, it then settled, step by step, into any lower minimum that it reaches with its electrons kept, either over less than 0.2 eV or, if that minimum is no hop away, by a way no higher than its lowest hop. Values are for the settled form unless they say otherwise. Only forms with the H on metal were searched, and a hydroxyl beside trapped electrons may lie lower. Further electrons count as the defect's if a metal within 4.2 Å of the H has a good share of them, so their trap may be a new bond beside it. Some starts at −1 moved metals or an O by 1 to 3 Å to make room for one, and how fast such a form arises is unknown. The learned potential followed up only the first round of those starts, and only where that gave a new or lower form. A formation energy has the Fermi level at the conduction edge, counts O from ½O₂ and H from ½H₂ at rest, and has Kumagai and Oba's correction for a charge's images. A level (q/q′) is the Fermi level at which those charges tie. Levels are counted from the same method's conduction edge in the perfect cell, with its atoms at rest, so a negative one is in the gap and a positive one in the band. A site that has no such form, as one that traps nothing, has no value. Two sites of a cell that give the same values, as where they lead to one form, count once. The methods share their sites, so they can agree on a difference that is only the sites' scatter, and the margin is only about one standard error of a difference. From each method's conduction edge, 29 levels lay on average 0.57 eV higher in r²SCAN than in the RPA with G₀W₀'s edge, and 0.40 higher in HSE06 (19 and 14% of G₀W₀'s gap). DD-PBE0's and HISS's differed from the RPA's by 2 and 5% of it (root mean squares), though their gaps are 17% wider. In a larger sample r²SCAN's offset from the RPA was about 60% greater in Ga₂O₃ than in In-rich films, and HSE06's 35% (from seven and eight levels), so both probably understate a fall in levels with Ga. Shallow forms may ionise in a larger cell, and are commonest in films with little Ga. We found no measured thermodynamic level or formation energy of this defect in an amorphous film, so those and their trends with composition are unchecked. In crystalline ZnO, r²SCAN makes H on an O site a shallow donor, as is observed. Five of hydrogen's harmonic wavenumbers in crystalline ZnO and In₂O₃ were 5.3% from measured ones in r²SCAN (root mean square, with the stretches' anharmonicity taken out), which just misses our bar of 5%. This defect's two were 8% low and 5% high. HSE06's gap of amorphous InGaZnO₄ is 21% under measured ones, and DD-PBE0's and HISS's are 8 to 9% over."], "members": [{"member": "In:Ga:Zn = 0:1:0, cooled at 10 K/ps", "note": "Over 20 of 24 sites, with a standard error of about 0.11.", "r²SCAN": -1.06, "HSE06": -1.26, "DD-PBE0": -1.82, "HISS": -1.71, "HSE06, relaxed": -1.29}, {"member": "In:Ga:Zn = 0:5:1, cooled at 10 K/ps", "note": "Over 19 of 24 sites, with a standard error of about 0.15.", "r²SCAN": -0.8, "HSE06": -1.04, "DD-PBE0": -1.63, "HISS": -1.55, "HSE06, relaxed": -1.06}, {"member": "In:Ga:Zn = 0:2:1, cooled at 10 K/ps", "note": "Over 20 of 24 sites, with a standard error of about 0.11.", "r²SCAN": -0.71, "HSE06": -0.92, "DD-PBE0": -1.5, "HISS": -1.37, "HSE06, relaxed": -0.94}, {"member": "In:Ga:Zn = 0:1:1, cooled at 10 K/ps", "note": "Over 21 of 24 sites, with a standard error of about 0.14.", "r²SCAN": -0.88, "HSE06": -1.12, "DD-PBE0": -1.67, "HISS": -1.54, "HSE06, relaxed": -1.13}, {"member": "In:Ga:Zn = 0:1:2, cooled at 30 K/ps", "note": "Over 18 of 21 sites, with a standard error of about 0.09.", "r²SCAN": -0.84, "HSE06": -1.1, "DD-PBE0": -1.65, "HISS": -1.59, "HSE06, relaxed": -1.12}, {"member": "In:Ga:Zn = 0:1:5, cooled at 30 K/ps", "note": "Over 20 of 21 sites, with a standard error of about 0.11.", "r²SCAN": -0.87, "HSE06": -1.13, "DD-PBE0": -1.61, "HISS": -1.6, "HSE06, relaxed": -1.14}], "agreement": {"margin": 0.21, "all methods": {"on_each_member's_sign": {"agree": 6, "disagree": 0}, "on_each_pair's_order": {"agree": 1, "disagree": 0, "too_close_to_tell": 14}}, "HSE06 against r²SCAN": {"on_each_member's_sign": {"agree": 6, "disagree": 0}, "on_each_pair's_order": {"agree": 2, "disagree": 0, "too_close_to_tell": 13}, "mean_difference": -0.235, "mean_absolute_difference_as_percent_of_the_mean_size": 27.3, "mean_absolute_difference_in_changes_between_members_as_percent_of_their_mean_size": null}, "DD-PBE0 against r²SCAN": {"on_each_member's_sign": {"agree": 6, "disagree": 0}, "on_each_pair's_order": {"agree": 1, "disagree": 0, "too_close_to_tell": 14}, "mean_difference": -0.787, "mean_absolute_difference_as_percent_of_the_mean_size": 91.5, "mean_absolute_difference_in_changes_between_members_as_percent_of_their_mean_size": null}, "HISS against r²SCAN": {"on_each_member's_sign": {"agree": 6, "disagree": 0}, "on_each_pair's_order": {"agree": 1, "disagree": 0, "too_close_to_tell": 14}, "mean_difference": -0.7, "mean_absolute_difference_as_percent_of_the_mean_size": 81.4, "mean_absolute_difference_in_changes_between_members_as_percent_of_their_mean_size": null}, "HSE06, relaxed against r²SCAN": {"on_each_member's_sign": {"agree": 6, "disagree": 0}, "on_each_pair's_order": {"agree": 2, "disagree": 0, "too_close_to_tell": 13}, "mean_difference": -0.253, "mean_absolute_difference_as_percent_of_the_mean_size": 29.5, "mean_absolute_difference_in_changes_between_members_as_percent_of_their_mean_size": null}}}, {"quantity": "the mean over sites of the barrier of the lowest hop found at charge +1 (from H on metal to a hydroxyl), in eV", "methods_and_checks": ["Plane-wave PAW DFT, in periodic amorphous cells of about 72 metal atoms that a learned potential quenched and r²SCAN relaxed. r²SCAN found the structures, and the hybrids are single points there. DD-PBE0 has 1/ε∞ of exact exchange, and HISS is a double range-separated hybrid. \"HSE06, relaxed\" is no single point, but has each structure converged again in HSE06. At each charge DFT relaxed starting structures about the site, and for a full shell that stayed there a learned potential proposed more. The lowest form at the site was taken, which needn't be the lowest in the cell. Where hops were searched, it then settled, step by step, into any lower minimum that it reaches with its electrons kept, either over less than 0.2 eV or, if that minimum is no hop away, by a way no higher than its lowest hop. Values are for the settled form unless they say otherwise. Only forms with the H on metal were searched, and a hydroxyl beside trapped electrons may lie lower. Further electrons count as the defect's if a metal within 4.2 Å of the H has a good share of them, so their trap may be a new bond beside it. Some starts at −1 moved metals or an O by 1 to 3 Å to make room for one, and how fast such a form arises is unknown. The learned potential followed up only the first round of those starts, and only where that gave a new or lower form. A hop moves an O or H by over 1.5 Å to another site, or changes what an H is bonded to. It keeps any trapped electrons at every minimum and saddle on its way, and in r²SCAN has a barrier back of at least 0.15 eV. Its barrier is r²SCAN's highest saddle over the start, with no zero-point energy or correction for images. Where it has several, those within 0.1 eV of that one were tested too, and some lower ones, as where its prefactor is large. Its rate adds the waiting time over any of them that lengthens the wait by a quarter or more in some method. An untested one may still be the slowest. A rate is along that one way, and counts no time in any minimum but the start. A hop's end may fall further. A single hop may be undone, so these aren't the activation energies of diffusion. A hop is a site's lowest of its sort in r²SCAN, even where the defect would sooner ionise. A site has no value where none of that sort was converged, and may have none where its search suggests a lower one, so those that have one needn't be typical. Nor has it one in a method in which the hop is shallow, with a filled level at its start or a counted saddle over the conduction edge or within 0.3 eV of it. Two sites of a cell that give the same values, as where they lead to one form, count once. The methods share their sites, so they can agree on a difference that is only the sites' scatter, and the margin is only about one standard error of a difference. Against the RPA at the same structures, 36 barriers of defects with H were on average 12% lower in r²SCAN, and 7 to 8% in HSE06 and DD-PBE0, while HISS's scattered by 12%. For 24 of bare vacancies, the root mean square difference was 5% in HSE06 and DD-PBE0, 10% in r²SCAN and 14% in HISS. Converged again in cells eight times as large, in r²SCAN at the lower cutoff, 61 barriers moved by 0.10 eV (root mean square; 12% of their mean), and most where the defect rearranges the film widely. Nine more had saddles whose filled level lay over r²SCAN's conduction edge or within 0.3 eV of it, and at least four of those ionised. Even with their electrons kept at the defect, the nine fell by 25% on average (17% in HSE06 at those structures), and two by over 75%. We found no measured barrier or rate that is known to be this defect's, so these values are unchecked. Models of films' anneals and transistors' drift that were built on like calculations have missed their tests against measurements."], "members": [{"member": "In:Ga:Zn = 0:1:0, cooled at 10 K/ps", "note": "Over 24 of 24 sites, with a standard error of about 0.07.", "r²SCAN": 1.36, "HSE06": 1.38, "DD-PBE0": 1.43, "HISS": 1.54, "HSE06, relaxed": 1.38}, {"member": "In:Ga:Zn = 0:5:1, cooled at 10 K/ps", "note": "Over 24 of 24 sites, with a standard error of about 0.05.", "r²SCAN": 1.22, "HSE06": 1.25, "DD-PBE0": 1.32, "HISS": 1.46, "HSE06, relaxed": 1.25}, {"member": "In:Ga:Zn = 0:2:1, cooled at 10 K/ps", "note": "Over 24 of 24 sites, with a standard error of about 0.07.", "r²SCAN": 1.31, "HSE06": 1.37, "DD-PBE0": 1.46, "HISS": 1.61, "HSE06, relaxed": 1.37}, {"member": "In:Ga:Zn = 0:1:1, cooled at 10 K/ps", "note": "Over 24 of 24 sites, with a standard error of about 0.06.", "r²SCAN": 1.39, "HSE06": 1.46, "DD-PBE0": 1.55, "HISS": 1.73, "HSE06, relaxed": 1.46}, {"member": "In:Ga:Zn = 0:1:2, cooled at 30 K/ps", "note": "Over 20 of 21 sites, with a standard error of about 0.05.", "r²SCAN": 1.27, "HSE06": 1.34, "DD-PBE0": 1.42, "HISS": 1.59, "HSE06, relaxed": 1.34}, {"member": "In:Ga:Zn = 0:1:5, cooled at 30 K/ps", "note": "Over 19 of 21 sites, with a standard error of about 0.06.", "r²SCAN": 1.31, "HSE06": 1.39, "DD-PBE0": 1.46, "HISS": 1.65, "HSE06, relaxed": 1.39}], "agreement": {"margin": 0.1, "all methods": {"on_each_member's_sign": {"agree": 6, "disagree": 0}, "on_each_pair's_order": {"agree": 2, "disagree": 0, "too_close_to_tell": 13}}, "HSE06 against r²SCAN": {"on_each_member's_sign": {"agree": 6, "disagree": 0}, "on_each_pair's_order": {"agree": 3, "disagree": 0, "too_close_to_tell": 12}, "mean_difference": 0.055, "mean_absolute_difference_as_percent_of_the_mean_size": 4.2, "mean_absolute_difference_in_changes_between_members_as_percent_of_their_mean_size": null}, "DD-PBE0 against r²SCAN": {"on_each_member's_sign": {"agree": 6, "disagree": 0}, "on_each_pair's_order": {"agree": 3, "disagree": 0, "too_close_to_tell": 12}, "mean_difference": 0.13, "mean_absolute_difference_as_percent_of_the_mean_size": 9.9, "mean_absolute_difference_in_changes_between_members_as_percent_of_their_mean_size": null}, "HISS against r²SCAN": {"on_each_member's_sign": {"agree": 6, "disagree": 0}, "on_each_pair's_order": {"agree": 2, "disagree": 0, "too_close_to_tell": 13}, "mean_difference": 0.287, "mean_absolute_difference_as_percent_of_the_mean_size": 21.9, "mean_absolute_difference_in_changes_between_members_as_percent_of_their_mean_size": null}, "HSE06, relaxed against r²SCAN": {"on_each_member's_sign": {"agree": 6, "disagree": 0}, "on_each_pair's_order": {"agree": 3, "disagree": 0, "too_close_to_tell": 12}, "mean_difference": 0.055, "mean_absolute_difference_as_percent_of_the_mean_size": 4.2, "mean_absolute_difference_in_changes_between_members_as_percent_of_their_mean_size": null}}}, {"quantity": "the mean over sites of log10 of the rate per second of the lowest hop found at charge +1 (from H on metal to a hydroxyl), at 400 °C", "methods_and_checks": ["Plane-wave PAW DFT, in periodic amorphous cells of about 72 metal atoms that a learned potential quenched and r²SCAN relaxed. r²SCAN found the structures, and the hybrids are single points there. DD-PBE0 has 1/ε∞ of exact exchange, and HISS is a double range-separated hybrid. \"HSE06, relaxed\" is no single point, but has each structure converged again in HSE06. At each charge DFT relaxed starting structures about the site, and for a full shell that stayed there a learned potential proposed more. The lowest form at the site was taken, which needn't be the lowest in the cell. Where hops were searched, it then settled, step by step, into any lower minimum that it reaches with its electrons kept, either over less than 0.2 eV or, if that minimum is no hop away, by a way no higher than its lowest hop. Values are for the settled form unless they say otherwise. Only forms with the H on metal were searched, and a hydroxyl beside trapped electrons may lie lower. Further electrons count as the defect's if a metal within 4.2 Å of the H has a good share of them, so their trap may be a new bond beside it. Some starts at −1 moved metals or an O by 1 to 3 Å to make room for one, and how fast such a form arises is unknown. The learned potential followed up only the first round of those starts, and only where that gave a new or lower form. A hop moves an O or H by over 1.5 Å to another site, or changes what an H is bonded to. It keeps any trapped electrons at every minimum and saddle on its way, and in r²SCAN has a barrier back of at least 0.15 eV. Its barrier is r²SCAN's highest saddle over the start, with no zero-point energy or correction for images. Where it has several, those within 0.1 eV of that one were tested too, and some lower ones, as where its prefactor is large. Its rate adds the waiting time over any of them that lengthens the wait by a quarter or more in some method. An untested one may still be the slowest. A rate is along that one way, and counts no time in any minimum but the start. A hop's end may fall further. A single hop may be undone, so these aren't the activation energies of diffusion. A hop is a site's lowest of its sort in r²SCAN, even where the defect would sooner ionise. A site has no value where none of that sort was converged, and may have none where its search suggests a lower one, so those that have one needn't be typical. Nor has it one in a method in which the hop is shallow, with a filled level at its start or a counted saddle over the conduction edge or within 0.3 eV of it. Rates are from harmonic transition-state theory with quantum modes and no thermal expansion, times Skodje and Truhlar's tunnelling factor for a parabolic barrier. A prefactor is one saddle's rate divided by exp(−barrier/kT), so it includes the zero-point energy, which the barrier leaves out. Every method's rate has r²SCAN's prefactor, in which any other mode within 15 cm⁻¹ of zero counts as 15. Two sites of a cell that give the same values, as where they lead to one form, count once. The methods share their sites, so they can agree on a difference that is only the sites' scatter, and the margin is only about one standard error of a difference. Against the RPA at the same structures, 36 barriers of defects with H were on average 12% lower in r²SCAN, and 7 to 8% in HSE06 and DD-PBE0, while HISS's scattered by 12%. For 24 of bare vacancies, the root mean square difference was 5% in HSE06 and DD-PBE0, 10% in r²SCAN and 14% in HISS. Converged again in cells eight times as large, in r²SCAN at the lower cutoff, 61 barriers moved by 0.10 eV (root mean square; 12% of their mean), and most where the defect rearranges the film widely. Nine more had saddles whose filled level lay over r²SCAN's conduction edge or within 0.3 eV of it, and at least four of those ionised. Even with their electrons kept at the defect, the nine fell by 25% on average (17% in HSE06 at those structures), and two by over 75%. We found no measured barrier or rate that is known to be this defect's, so these values are unchecked. Models of films' anneals and transistors' drift that were built on like calculations have missed their tests against measurements."], "members": [{"member": "In:Ga:Zn = 0:1:0, cooled at 10 K/ps", "note": "Over 23 of 24 sites, with a standard error of about 0.52.", "r²SCAN": 3.5, "HSE06": 3.3, "DD-PBE0": 2.9, "HISS": 2.2, "HSE06, relaxed": 3.3}, {"member": "In:Ga:Zn = 0:5:1, cooled at 10 K/ps", "note": "Over 24 of 24 sites, with a standard error of about 0.39.", "r²SCAN": 4.6, "HSE06": 4.4, "DD-PBE0": 3.8, "HISS": 2.8, "HSE06, relaxed": 4.3}, {"member": "In:Ga:Zn = 0:2:1, cooled at 10 K/ps", "note": "Over 24 of 24 sites, with a standard error of about 0.48.", "r²SCAN": 4.1, "HSE06": 3.7, "DD-PBE0": 3.0, "HISS": 1.9, "HSE06, relaxed": 3.7}, {"member": "In:Ga:Zn = 0:1:1, cooled at 10 K/ps", "note": "Over 24 of 24 sites, with a standard error of about 0.38.", "r²SCAN": 3.8, "HSE06": 3.2, "DD-PBE0": 2.6, "HISS": 1.3, "HSE06, relaxed": 3.2}, {"member": "In:Ga:Zn = 0:1:2, cooled at 30 K/ps", "note": "Over 19 of 21 sites, with a standard error of about 0.40.", "r²SCAN": 4.5, "HSE06": 4.0, "DD-PBE0": 3.4, "HISS": 2.1, "HSE06, relaxed": 4.0}, {"member": "In:Ga:Zn = 0:1:5, cooled at 30 K/ps", "note": "Over 19 of 21 sites, with a standard error of about 0.50.", "r²SCAN": 4.0, "HSE06": 3.4, "DD-PBE0": 2.9, "HISS": 1.5, "HSE06, relaxed": 3.4}], "agreement": {"margin": 0.74, "all methods": {"on_each_member's_sign": {"agree": 6, "disagree": 0}, "on_each_pair's_order": {"agree": 1, "disagree": 0, "too_close_to_tell": 14}}, "HSE06 against r²SCAN": {"on_each_member's_sign": {"agree": 6, "disagree": 0}, "on_each_pair's_order": {"agree": 2, "disagree": 0, "too_close_to_tell": 13}, "mean_difference": -0.417, "mean_absolute_difference_as_percent_of_the_mean_size": 10.2, "mean_absolute_difference_in_changes_between_members_as_percent_of_their_mean_size": null}, "DD-PBE0 against r²SCAN": {"on_each_member's_sign": {"agree": 6, "disagree": 0}, "on_each_pair's_order": {"agree": 2, "disagree": 0, "too_close_to_tell": 13}, "mean_difference": -0.983, "mean_absolute_difference_as_percent_of_the_mean_size": 24.1, "mean_absolute_difference_in_changes_between_members_as_percent_of_their_mean_size": null}, "HISS against r²SCAN": {"on_each_member's_sign": {"agree": 6, "disagree": 0}, "on_each_pair's_order": {"agree": 1, "disagree": 0, "too_close_to_tell": 14}, "mean_difference": -2.12, "mean_absolute_difference_as_percent_of_the_mean_size": 51.8, "mean_absolute_difference_in_changes_between_members_as_percent_of_their_mean_size": null}, "HSE06, relaxed against r²SCAN": {"on_each_member's_sign": {"agree": 6, "disagree": 0}, "on_each_pair's_order": {"agree": 2, "disagree": 0, "too_close_to_tell": 13}, "mean_difference": -0.433, "mean_absolute_difference_as_percent_of_the_mean_size": 10.6, "mean_absolute_difference_in_changes_between_members_as_percent_of_their_mean_size": null}}}, {"quantity": "the mean over sites of the barrier of the lowest hop found at charge +1 (H moves among the metals), in eV", "methods_and_checks": ["Plane-wave PAW DFT, in periodic amorphous cells of about 72 metal atoms that a learned potential quenched and r²SCAN relaxed. r²SCAN found the structures, and the hybrids are single points there. DD-PBE0 has 1/ε∞ of exact exchange, and HISS is a double range-separated hybrid. \"HSE06, relaxed\" is no single point, but has each structure converged again in HSE06. At each charge DFT relaxed starting structures about the site, and for a full shell that stayed there a learned potential proposed more. The lowest form at the site was taken, which needn't be the lowest in the cell. Where hops were searched, it then settled, step by step, into any lower minimum that it reaches with its electrons kept, either over less than 0.2 eV or, if that minimum is no hop away, by a way no higher than its lowest hop. Values are for the settled form unless they say otherwise. Only forms with the H on metal were searched, and a hydroxyl beside trapped electrons may lie lower. Further electrons count as the defect's if a metal within 4.2 Å of the H has a good share of them, so their trap may be a new bond beside it. Some starts at −1 moved metals or an O by 1 to 3 Å to make room for one, and how fast such a form arises is unknown. The learned potential followed up only the first round of those starts, and only where that gave a new or lower form. A hop moves an O or H by over 1.5 Å to another site, or changes what an H is bonded to. It keeps any trapped electrons at every minimum and saddle on its way, and in r²SCAN has a barrier back of at least 0.15 eV. Its barrier is r²SCAN's highest saddle over the start, with no zero-point energy or correction for images. Where it has several, those within 0.1 eV of that one were tested too, and some lower ones, as where its prefactor is large. Its rate adds the waiting time over any of them that lengthens the wait by a quarter or more in some method. An untested one may still be the slowest. A rate is along that one way, and counts no time in any minimum but the start. A hop's end may fall further. A single hop may be undone, so these aren't the activation energies of diffusion. A hop is a site's lowest of its sort in r²SCAN, even where the defect would sooner ionise. A site has no value where none of that sort was converged, and may have none where its search suggests a lower one, so those that have one needn't be typical. Nor has it one in a method in which the hop is shallow, with a filled level at its start or a counted saddle over the conduction edge or within 0.3 eV of it. Two sites of a cell that give the same values, as where they lead to one form, count once. The methods share their sites, so they can agree on a difference that is only the sites' scatter, and the margin is only about one standard error of a difference. Against the RPA at the same structures, 36 barriers of defects with H were on average 12% lower in r²SCAN, and 7 to 8% in HSE06 and DD-PBE0, while HISS's scattered by 12%. For 24 of bare vacancies, the root mean square difference was 5% in HSE06 and DD-PBE0, 10% in r²SCAN and 14% in HISS. Converged again in cells eight times as large, in r²SCAN at the lower cutoff, 61 barriers moved by 0.10 eV (root mean square; 12% of their mean), and most where the defect rearranges the film widely. Nine more had saddles whose filled level lay over r²SCAN's conduction edge or within 0.3 eV of it, and at least four of those ionised. Even with their electrons kept at the defect, the nine fell by 25% on average (17% in HSE06 at those structures), and two by over 75%. We found no measured barrier or rate that is known to be this defect's, so these values are unchecked. Models of films' anneals and transistors' drift that were built on like calculations have missed their tests against measurements."], "members": [{"member": "In:Ga:Zn = 0:1:0, cooled at 10 K/ps", "note": "Over 21 of 24 sites, with a standard error of about 0.13.", "r²SCAN": 1.61, "HSE06": 1.63, "DD-PBE0": 1.66, "HISS": 1.75, "HSE06, relaxed": 1.64}, {"member": "In:Ga:Zn = 0:5:1, cooled at 10 K/ps", "note": "Over 18 of 24 sites, with a standard error of about 0.13.", "r²SCAN": 1.52, "HSE06": 1.55, "DD-PBE0": 1.58, "HISS": 1.66, "HSE06, relaxed": 1.55}, {"member": "In:Ga:Zn = 0:2:1, cooled at 10 K/ps", "note": "Over 22 of 24 sites, with a standard error of about 0.14.", "r²SCAN": 1.84, "HSE06": 1.89, "DD-PBE0": 1.94, "HISS": 2.06, "HSE06, relaxed": 1.89}, {"member": "In:Ga:Zn = 0:1:1, cooled at 10 K/ps", "note": "Over 22 of 24 sites, with a standard error of about 0.18.", "r²SCAN": 1.86, "HSE06": 1.92, "DD-PBE0": 1.95, "HISS": 2.05, "HSE06, relaxed": 1.92}, {"member": "In:Ga:Zn = 0:1:2, cooled at 30 K/ps", "note": "Over 15 of 21 sites, with a standard error of about 0.19.", "r²SCAN": 1.75, "HSE06": 1.82, "DD-PBE0": 1.86, "HISS": 1.97, "HSE06, relaxed": 1.82}, {"member": "In:Ga:Zn = 0:1:5, cooled at 30 K/ps", "note": "Over 15 of 21 sites, with a standard error of about 0.15.", "r²SCAN": 1.47, "HSE06": 1.53, "DD-PBE0": 1.55, "HISS": 1.66, "HSE06, relaxed": 1.52}], "agreement": {"margin": 0.27, "all methods": {"on_each_member's_sign": {"agree": 6, "disagree": 0}, "on_each_pair's_order": {"agree": 5, "disagree": 0, "too_close_to_tell": 10}}, "HSE06 against r²SCAN": {"on_each_member's_sign": {"agree": 6, "disagree": 0}, "on_each_pair's_order": {"agree": 5, "disagree": 0, "too_close_to_tell": 10}, "mean_difference": 0.0483, "mean_absolute_difference_as_percent_of_the_mean_size": 2.9, "mean_absolute_difference_in_changes_between_members_as_percent_of_their_mean_size": null}, "DD-PBE0 against r²SCAN": {"on_each_member's_sign": {"agree": 6, "disagree": 0}, "on_each_pair's_order": {"agree": 5, "disagree": 0, "too_close_to_tell": 10}, "mean_difference": 0.0817, "mean_absolute_difference_as_percent_of_the_mean_size": 4.9, "mean_absolute_difference_in_changes_between_members_as_percent_of_their_mean_size": null}, "HISS against r²SCAN": {"on_each_member's_sign": {"agree": 6, "disagree": 0}, "on_each_pair's_order": {"agree": 5, "disagree": 0, "too_close_to_tell": 10}, "mean_difference": 0.183, "mean_absolute_difference_as_percent_of_the_mean_size": 10.9, "mean_absolute_difference_in_changes_between_members_as_percent_of_their_mean_size": null}, "HSE06, relaxed against r²SCAN": {"on_each_member's_sign": {"agree": 6, "disagree": 0}, "on_each_pair's_order": {"agree": 5, "disagree": 0, "too_close_to_tell": 10}, "mean_difference": 0.0483, "mean_absolute_difference_as_percent_of_the_mean_size": 2.9, "mean_absolute_difference_in_changes_between_members_as_percent_of_their_mean_size": null}}}, {"quantity": "the mean over sites of log10 of the rate per second of the lowest hop found at charge +1 (H moves among the metals), at 400 °C", "methods_and_checks": ["Plane-wave PAW DFT, in periodic amorphous cells of about 72 metal atoms that a learned potential quenched and r²SCAN relaxed. r²SCAN found the structures, and the hybrids are single points there. DD-PBE0 has 1/ε∞ of exact exchange, and HISS is a double range-separated hybrid. \"HSE06, relaxed\" is no single point, but has each structure converged again in HSE06. At each charge DFT relaxed starting structures about the site, and for a full shell that stayed there a learned potential proposed more. The lowest form at the site was taken, which needn't be the lowest in the cell. Where hops were searched, it then settled, step by step, into any lower minimum that it reaches with its electrons kept, either over less than 0.2 eV or, if that minimum is no hop away, by a way no higher than its lowest hop. Values are for the settled form unless they say otherwise. Only forms with the H on metal were searched, and a hydroxyl beside trapped electrons may lie lower. Further electrons count as the defect's if a metal within 4.2 Å of the H has a good share of them, so their trap may be a new bond beside it. Some starts at −1 moved metals or an O by 1 to 3 Å to make room for one, and how fast such a form arises is unknown. The learned potential followed up only the first round of those starts, and only where that gave a new or lower form. A hop moves an O or H by over 1.5 Å to another site, or changes what an H is bonded to. It keeps any trapped electrons at every minimum and saddle on its way, and in r²SCAN has a barrier back of at least 0.15 eV. Its barrier is r²SCAN's highest saddle over the start, with no zero-point energy or correction for images. Where it has several, those within 0.1 eV of that one were tested too, and some lower ones, as where its prefactor is large. Its rate adds the waiting time over any of them that lengthens the wait by a quarter or more in some method. An untested one may still be the slowest. A rate is along that one way, and counts no time in any minimum but the start. A hop's end may fall further. A single hop may be undone, so these aren't the activation energies of diffusion. A hop is a site's lowest of its sort in r²SCAN, even where the defect would sooner ionise. A site has no value where none of that sort was converged, and may have none where its search suggests a lower one, so those that have one needn't be typical. Nor has it one in a method in which the hop is shallow, with a filled level at its start or a counted saddle over the conduction edge or within 0.3 eV of it. Rates are from harmonic transition-state theory with quantum modes and no thermal expansion, times Skodje and Truhlar's tunnelling factor for a parabolic barrier. A prefactor is one saddle's rate divided by exp(−barrier/kT), so it includes the zero-point energy, which the barrier leaves out. Every method's rate has r²SCAN's prefactor, in which any other mode within 15 cm⁻¹ of zero counts as 15. Two sites of a cell that give the same values, as where they lead to one form, count once. The methods share their sites, so they can agree on a difference that is only the sites' scatter, and the margin is only about one standard error of a difference. Against the RPA at the same structures, 36 barriers of defects with H were on average 12% lower in r²SCAN, and 7 to 8% in HSE06 and DD-PBE0, while HISS's scattered by 12%. For 24 of bare vacancies, the root mean square difference was 5% in HSE06 and DD-PBE0, 10% in r²SCAN and 14% in HISS. Converged again in cells eight times as large, in r²SCAN at the lower cutoff, 61 barriers moved by 0.10 eV (root mean square; 12% of their mean), and most where the defect rearranges the film widely. Nine more had saddles whose filled level lay over r²SCAN's conduction edge or within 0.3 eV of it, and at least four of those ionised. Even with their electrons kept at the defect, the nine fell by 25% on average (17% in HSE06 at those structures), and two by over 75%. We found no measured barrier or rate that is known to be this defect's, so these values are unchecked. Models of films' anneals and transistors' drift that were built on like calculations have missed their tests against measurements."], "members": [{"member": "In:Ga:Zn = 0:1:0, cooled at 10 K/ps", "note": "Over 21 of 24 sites, with a standard error of about 0.86.", "r²SCAN": 1.4, "HSE06": 1.3, "DD-PBE0": 1.1, "HISS": 0.4, "HSE06, relaxed": 1.3}, {"member": "In:Ga:Zn = 0:5:1, cooled at 10 K/ps", "note": "Over 16 of 24 sites, with a standard error of about 1.08.", "r²SCAN": 2.1, "HSE06": 1.8, "DD-PBE0": 1.7, "HISS": 1.1, "HSE06, relaxed": 1.8}, {"member": "In:Ga:Zn = 0:2:1, cooled at 10 K/ps", "note": "Over 22 of 24 sites, with a standard error of about 0.98.", "r²SCAN": -0.4, "HSE06": -0.8, "DD-PBE0": -1.1, "HISS": -2.1, "HSE06, relaxed": -0.8}, {"member": "In:Ga:Zn = 0:1:1, cooled at 10 K/ps", "note": "Over 21 of 24 sites, with a standard error of about 1.22.", "r²SCAN": -0.3, "HSE06": -0.7, "DD-PBE0": -0.8, "HISS": -1.5, "HSE06, relaxed": -0.7}, {"member": "In:Ga:Zn = 0:1:2, cooled at 30 K/ps", "note": "Over 15 of 21 sites, with a standard error of about 1.43.", "r²SCAN": 0.4, "HSE06": -0.1, "DD-PBE0": -0.4, "HISS": -1.2, "HSE06, relaxed": -0.1}, {"member": "In:Ga:Zn = 0:1:5, cooled at 30 K/ps", "note": "Over 13 of 21 sites, with a standard error of about 1.07.", "r²SCAN": 3.0, "HSE06": 2.6, "DD-PBE0": 2.4, "HISS": 1.6, "HSE06, relaxed": 2.6}], "agreement": {"margin": 2.02, "all methods": {"on_each_member's_sign": {"agree": 0, "disagree": 0, "too_close_to_tell": 6}, "on_each_pair's_order": {"agree": 5, "disagree": 0, "too_close_to_tell": 10}}, "HSE06 against r²SCAN": {"on_each_member's_sign": {"agree": 1, "disagree": 0, "too_close_to_tell": 5}, "on_each_pair's_order": {"agree": 5, "disagree": 0, "too_close_to_tell": 10}, "mean_difference": -0.35, "mean_absolute_difference_as_percent_of_the_mean_size": null, "mean_absolute_difference_in_changes_between_members_as_percent_of_their_mean_size": null}, "DD-PBE0 against r²SCAN": {"on_each_member's_sign": {"agree": 1, "disagree": 0, "too_close_to_tell": 5}, "on_each_pair's_order": {"agree": 5, "disagree": 0, "too_close_to_tell": 10}, "mean_difference": -0.55, "mean_absolute_difference_as_percent_of_the_mean_size": null, "mean_absolute_difference_in_changes_between_members_as_percent_of_their_mean_size": null}, "HISS against r²SCAN": {"on_each_member's_sign": {"agree": 0, "disagree": 0, "too_close_to_tell": 6}, "on_each_pair's_order": {"agree": 5, "disagree": 0, "too_close_to_tell": 10}, "mean_difference": -1.32, "mean_absolute_difference_as_percent_of_the_mean_size": null, "mean_absolute_difference_in_changes_between_members_as_percent_of_their_mean_size": null}, "HSE06, relaxed against r²SCAN": {"on_each_member's_sign": {"agree": 1, "disagree": 0, "too_close_to_tell": 5}, "on_each_pair's_order": {"agree": 5, "disagree": 0, "too_close_to_tell": 10}, "mean_difference": -0.35, "mean_absolute_difference_as_percent_of_the_mean_size": null, "mean_absolute_difference_in_changes_between_members_as_percent_of_their_mean_size": null}}}]}